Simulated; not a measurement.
{"formula": "SrGeN2", "space_group": "C2/c", "property": "lattice thermal conductivity", "of": {"temperature_K": 600}, "method": {"name": "the phonons' Boltzmann equation with three-phonon, four-phonon and isotope scattering, and wave-like tunnelling between branches, on forces from r²SCAN", "program": "The DFT code, phono3py 4.13 and FourPhonon 1.3, with our own scripts for the force constants", "known_error": "In our test of r²SCAN near 300 K on 44 crystals that are bonded in three dimensions, it lay typically 13% above single crystals' measured values and 50% above polycrystals', and one in ten was off by a factor of 2."}, "notes": ["The crystal is taken as perfectly ordered, and any mixing of its elements on one kind of site, as in a solid solution, would usually lower the conductivity, and greatly if their masses differ widely.", "The conductivity is a mean over directions, for the perfect lattice as it is at 0 K, whether or not that survives to this temperature.", "The force constants were fitted to the forces in 70 randomly displaced supercells, with Born charges found by perturbation theory with r²SCAN.", "The strongest bonds set the cubic forces' share, which says little of a loosely held atom.", "The carriers' medians are weighted by the heat that each mode carries, and that of the free path needn't be the product of the other two. These medians follow whichever modes still carry the heat, so more scattering can raise them.", "Branches are counted from the lowest at each wavevector.", "The phonons' mesh has 150 wavevectors, and a listed mode's share of the heat is that of all its equivalent wavevectors together. The modes nearest Γ also stand for the longer waves that the mesh misses, so their shares, and those of the lowest frequencies, depend on the mesh. The four-phonon rates are sampled at random, so the lifetime and share of a mode that is scattered mostly that way can be far off.", "Tunnelling between branches is in the conductivity, and is left out of the shares of the heat and of the medians.", "An element's sites are numbered in the order in which the structure lists them.", "Wavevectors q are in the reciprocal axes of the conventional cell.", "The remaining notes are on the crystal's structure and ground state.", "The gap in r²SCAN is typically 20 to 30% too narrow, by our tests."], "caution": "The crystal's structure or ground state is in some doubt; see the notes after the results.", "structure": {"cell": {"a": 8.771, "b": 8.771, "c": 11.951, "beta": 100.59}, "sites": [["Sr", "8f", 0.0338, 0.1877, 0.3852], ["Sr", "8f", 0.2149, 0.4383, 0.1084], ["Ge", "8f", 0.1009, 0.1883, 0.6584], ["Ge", "8f", 0.1466, 0.4359, 0.8416], ["N", "4e", 0, 0.4404, 0.25], ["N", "4e", 0, 0.9353, 0.25], ["N", "8f", 0.0458, 0.3121, 0.9361], ["N", "8f", 0.2046, 0.0627, 0.5689], ["N", "8f", 0.2476, 0.3119, 0.7504]], "relaxed_in": "r²SCAN", "starting_structure": "a calculated one from the Alexandria database"}, "values": {"conductivity_W_per_m_K": 1.8, "conductivity_by_axis_W_per_m_K": {"a": 2.1, "b": 2.1, "c": 1.2}, "isotopically_pure_conductivity_W_per_m_K": 1.8, "conductivity_in_100_nm_grains_W_per_m_K": 1.6, "conductivity_by_axis_within_one_100_nm_grain_W_per_m_K": {"a": 1.9, "b": 1.9, "c": 1.1}, "frequency_below_which_heat_is_carried_in_100_nm_grains_cm-1": {"50%": 93, "90%": 317}, "percent_of_heat_by_the_lowest_three_branches_in_100_nm_grains": 35, "lattice_thermal_diffusivity_mm2_per_s": 0.66, "isochoric_heat_capacity_MJ_per_m3_K": 2.71, "heat_carriers": {"median_free_path_nm": 4.0, "median_speed_km_per_s": 2.5, "median_lifetime_ps": 1.7, "percent_of_heat_capacity_that_carries_half_the_heat": 1.3}, "frequency_below_which_heat_is_carried_cm-1": {"50%": 79, "90%": 295}, "percent_of_heat_by_frequency_cm-1": {"0 to 50": 35, "50 to 100": 23, "100 to 150": 15, "150 to 200": 9, "200 to 250": 6, "250 to 300": 2, "300 to 350": 4, "350 to 400": 0, "400 to 450": 2, "over 450": 5}, "percent_of_heat_by_branch": {"1": 19, "2": 20, "3": 3, "4": 1, "5": 1, "6": 1, "7 to 96": 56}, "modes_that_carry_the_most_heat": [{"branch": 2, "at": "q = (0, 1/5, 0)", "equivalent_wavevectors": 2, "frequency_cm-1": 33, "speed_km_per_s": 4.0, "lifetime_ps": 16, "percent_of_heat": 4.4}, {"branch": 2, "at": "q = (1/5, 0, 0)", "equivalent_wavevectors": 2, "frequency_cm-1": 34, "speed_km_per_s": 4.1, "lifetime_ps": 16, "percent_of_heat": 4.4}, {"branch": 1, "at": "q = (1/5, 0, −1/3)", "equivalent_wavevectors": 2, "frequency_cm-1": 42, "speed_km_per_s": 3.6, "lifetime_ps": 13, "percent_of_heat": 3.2}, {"branch": 1, "at": "q = (1/5, 0, 0)", "equivalent_wavevectors": 2, "frequency_cm-1": 26, "speed_km_per_s": 3.4, "lifetime_ps": 17, "percent_of_heat": 3.2}, {"branch": 1, "at": "q = (0, 1/5, 0)", "equivalent_wavevectors": 2, "frequency_cm-1": 24, "speed_km_per_s": 3.2, "lifetime_ps": 18, "percent_of_heat": 3.0}, {"branch": 2, "at": "q = (0, 1/5, 1/3)", "equivalent_wavevectors": 4, "frequency_cm-1": 45, "speed_km_per_s": 3.6, "lifetime_ps": 6.2, "percent_of_heat": 2.7}, {"branch": 2, "at": "q = (1/5, 1/5, 0)", "equivalent_wavevectors": 4, "frequency_cm-1": 36, "speed_km_per_s": 3.3, "lifetime_ps": 7.2, "percent_of_heat": 2.4}, {"branch": 9, "at": "q = (0, 0, 1/3)", "equivalent_wavevectors": 2, "frequency_cm-1": 65, "speed_km_per_s": 5.0, "lifetime_ps": 3.5, "percent_of_heat": 2.0}], "heat_capacity_weighted_anharmonic_linewidth_percent_of_frequency": 4.0, "cubic_forces_at_classical_thermal_displacements_percent_of_harmonic": 20, "four_phonon_percent_of_heat_carrying_phonons_scattering": 23, "tunnelling_percent_of_conductivity": 31}, "ground_state": {"method": "r²SCAN", "program": "dft", "energy_above_hull_meV_per_atom": 0, "magnetic_order": "none"}, "notes_on_the_results": {"notes": ["The conductivity would be 37% higher without four-phonon scattering, and 1% lower in the relaxation-time approximation.", "Our own correction for the longest sound waves, which phono3py's mesh samples poorly, gives 11% of the conductivity.", "The grains' walls are taken to scatter every phonon. The conductivity in grains includes 0.56 W/(m K) of tunnelling, which was calculated again with the walls' scattering added to the modes' widths. The values by axis within one grain include tunnelling.", "Tunnelling isn't calculated again for the mean values without four-phonon scattering and with one isotope of each element, but is held at 0.56 W/(m K).", "By the fitted force constants, the lowest optical mode at Γ is 53 cm⁻¹, with 95% of its kinetic energy on Sr (63% on Sr1 and 32% on Sr2); and the lowest mode of the waves that double the cell, at q = (0, 0, 1/2), is 40 cm⁻¹, with 58% of its kinetic energy on Sr (40% on Sr2 and 18% on Sr1), 30% on Ge (15% on Ge2 and 15% on Ge1) and 12% on N. Under 40 cm⁻¹ the fit can be off by tens of cm⁻¹, and can hide a weak instability. A mode can be low because its atoms are heavy, so these shares needn't show which atom is held most loosely.", "A separate calculation of its harmonic spectrum, by frozen waves, found no imaginary mode at its own wavevectors.", "The remaining notes are on the crystal's structure and ground state.", "Learned potentials relaxed some other structures of this formula and put them higher, and DFT didn't calculate them, so one may still be lower."]}, "run_times": {"this_property": ["Drawing of randomly displaced supercells: 3 s on 4 vCPUs (AMD EPYC).", "r²SCAN single point, 74 runs: from 7 s (160 atoms, 1 k-point) to 80 s (160 atoms, 6 k-points) on 16 vCPUs, summing to 27 min.", "r²SCAN DFPT permittivity and Born charges with their ground state (32 atoms, 36 k-points, further k-points of its own for the field's response): 71 s on 16 vCPUs (Intel Xeon).", "phono3py and FourPhonon, phonon Boltzmann transport with three-phonon scattering and randomly sampled four-phonon processes, after a fit of force constants to given forces (32 atoms, 150 three-phonon q-points): 12 min on 16 vCPUs (AMD EPYC).", "Together these used 11 vCPU-hours."]}}